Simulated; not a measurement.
{"material": "amorphous Zr₆₇Ge₅Te₂₈ oxide", "nominal_atomic_percent": {"Ge": 1.67, "O": 66.67, "Te": 9.33, "Zr": 22.33}, "how_its_cells_were_made": "The learned potential PET-MAD-S 1.6 cooled 6 melts of about 100 atoms (starting temperature 3700 to 4000 K) at 80 to 88 K/ps, with its pressure corrected to DFT's, to 45% of their starting temperature, and then to 300 K in a few ps. VASP, in r²SCAN+rVV10 without spin, then relaxed each glass's atoms and volume at 0 K. Springs kept the hot anions from pairing. So fast a quench leaves more disorder than a real glass has, and the composition may really crystallise or unmix.", "cell": "Number 5 of 6. One cell's values scatter about the glass's.", "atoms_in_the_cell": {"Ge": 1, "O": 68, "Te": 10, "Zr": 23}, "structure": {"method": "A learned potential's quench, last relaxed in r²SCAN+rVV10 by our DFT code.", "cubic_cell_side_angstrom": 11.176, "positions_angstrom": {"Ge": [[2.15, 9.63, 9.7]], "O": [[8.32, 9.17, 1.94], [8.77, 4.68, 9.27], [9.35, 0.51, 3.8], [4.53, 9.12, 0.74], [10.3, 7.52, 7.06], [7.2, 0.32, 6.2], [6.22, 9.67, 8.43], [2.01, 10.45, 0.04], [0.26, 4.3, 9.31], [5.86, 1.97, 3.96], [6.58, 6.68, 5.36], [0.53, 1.59, 9.52], [2.74, 5.33, 10.59], [3.14, 3.6, 3.58], [4.7, 3.36, 1.14], [10.26, 7.66, 2.79], [1.53, 7.54, 0.38], [2.57, 3.26, 8.31], [9.02, 2.74, 1.78], [9.89, 9.21, 10.78], [3.35, 1.64, 10.53], [1.17, 7.15, 4.49], [8.51, 8.76, 5.14], [10.65, 0.56, 6.43], [5.62, 9.07, 5.76], [7.96, 6.03, 2.57], [6.07, 4.63, 3.42], [4.89, 3.63, 9.37], [5.94, 8.16, 2.91], [7.93, 2.39, 7.91], [5.58, 7.36, 7.91], [4.18, 10.07, 3.76], [7.25, 4.09, 0.26], [9.6, 5.89, 4.71], [3.8, 5.19, 5.74], [1.3, 5.59, 1.89], [2.08, 0.92, 2.07], [1.35, 3.33, 0.64], [8.21, 7.58, 9.14], [3.13, 8.09, 2.49], [10.02, 4.85, 0.52], [3.3, 8.26, 9.58], [6.76, 10.83, 3.62], [10.75, 0.55, 1.12], [8.68, 3.28, 4.18], [4.2, 5.85, 1.67], [10.9, 9.78, 4.84], [0.82, 5.32, 6.94], [1.13, 9.7, 2.51], [8.92, 10.06, 7.68], [0.71, 9.49, 8.78], [7.47, 0.6, 1.37], [2.95, 8.0, 6.73], [6.56, 3.94, 5.94], [4.11, 10.92, 6.58], [8.62, 0.6, 9.89], [3.25, 10.65, 8.78], [1.84, 1.21, 7.21], [0.16, 2.39, 3.4], [6.89, 7.11, 0.61], [1.67, 0.44, 4.63], [7.03, 9.73, 10.97], [5.06, 6.33, 10.3], [5.59, 1.08, 8.85], [4.54, 2.12, 6.2], [4.77, 0.41, 1.41], [10.87, 6.79, 9.6], [8.61, 5.04, 6.83]], "Te": [[8.95, 3.53, 10.85], [1.13, 10.83, 6.24], [3.96, 5.19, 9.09], [5.07, 1.82, 0.06], [10.16, 3.73, 2.98], [4.52, 8.18, 4.06], [0.76, 2.75, 8.05], [7.01, 7.98, 6.63], [8.78, 7.39, 1.41], [7.23, 4.09, 7.79]], "Zr": [[10.31, 5.65, 8.01], [9.06, 10.66, 5.62], [1.08, 7.62, 2.45], [3.57, 7.36, 0.39], [2.84, 4.18, 1.8], [6.52, 8.05, 9.87], [7.74, 5.15, 4.68], [6.17, 5.3, 1.51], [2.24, 6.31, 6.01], [4.28, 9.19, 7.67], [7.68, 1.49, 3.14], [7.38, 0.33, 8.36], [9.03, 10.81, 0.34], [0.66, 5.53, 10.94], [3.03, 10.34, 1.89], [5.45, 0.3, 5.13], [6.3, 9.94, 1.7], [10.0, 8.73, 8.87], [1.29, 1.38, 0.21], [4.74, 3.62, 4.82], [0.21, 0.27, 3.21], [3.82, 1.45, 8.0], [10.27, 7.7, 4.99]]}}, "density": {"method": "The volume that VASP's r²SCAN+rVV10 gave after the learned potential's quench.", "known_error": "It was 4% from the measured density (root mean square) in 45 oxide glasses and dense films.", "g_per_cm3": 5.39}, "thermal_conductivity": {"method": "Calculated by the harmonic theory of Allen and Feldman, in r²SCAN+rVV10 without spin, by our plane-wave PAW DFT code. That relaxed the cell's atoms again at its volume, to 0.003 eV/Å, and found its force constants by perturbation theory, at 500 eV and Γ. They were interpolated to 4×4×4 wavevectors, with the long-ranged forces of the Born charges. A mode's diffusivity sums its couplings to the others by the heat flux, and we gave that sum's delta function a Gaussian's standard deviation of 1 meV, which is four spacings of the lower half of the modes. The modes have Bose–Einstein statistics, and the structure is frozen at every temperature. Anharmonicity, the long free paths of sound waves, any electrons' heat and a film's interfaces are left out.", "known_error": "It usually reads low, and it failed its check on films. For about 55 bulk oxide glasses at room temperature, it gave a median 0.8 of the measured value, and 0.65 to 1.1 for eight in ten. About a quarter of those were measured as diffusivities, which we multiplied by our own heat capacities. For 19 oxide and nitride films the median was 0.8 too, but that range was 0.5 to 1.6, and it predicted the changes between one laboratory's films no better than assuming none. In–Zn and In–Ga–Zn oxides read 0.45 to 0.75, and no oxide of Hf or Zr could be checked. Other temperatures are nearly unchecked, and the cold values can be much lower still, as Si₃N₄'s was at 100 K.", "at_300_k_w_per_m_k": 0.821, "along_x_y_and_z_at_300_k_w_per_m_k": [0.842, 0.766, 0.856], "by_temperature_w_per_m_k": {"100 K": 0.409, "150 K": 0.569, "200 K": 0.683, "250 K": 0.764, "300 K": 0.821, "400 K": 0.893, "500 K": 0.933, "600 K": 0.957}}, "dielectric_response": {"method": "Perturbation theory in r²SCAN+rVV10 by our DFT code, on a shifted 2×2×2 mesh, with the ions' part from the harmonic modes at Γ. One soft mode can dominate that part in a cell.", "known_error": "These weren't themselves checked against measurements. In 356 oxide cells both constants were a median 2% above those of a method in VASP, whose static constant erred by about 25% against measured oxides. That one was 1.6 to 1.8 times too high for five of nine films with much La or Zr, and only 0.4 to 0.6 of the four highest measured constants, those of Nb₂O₅, SrTa₂O₆, LaLuO₃ and a bismuth borate.", "electronic_dielectric_constant": 4.56, "static_dielectric_constant": 19.9, "mean_born_charges_e": {"Ge": 3.79, "O": -2.46, "Te": 4.26, "Zr": 5.27}}, "run_times": ["r²SCAN+rVV10 relaxation, perturbation theory with a field and Allen–Feldman sums in our DFT code (102 atoms): 649 s on 16 vCPUs (AMD EPYC)."]}